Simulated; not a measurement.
{"formula": "Ba2NF", "space_group": "Fd-3m", "property": "electric field gradients and quadrupole couplings", "method": {"name": "r²SCAN", "program": "dft", "known_error": "In our tests on 74 crystals, 83 quadrupole couplings of various elements lay typically 10% from the measured ones, and within 25% four times in five, though small ones can be far off."}, "notes": ["The gradients are for atoms at rest. Vzz is the tensor's principal value of largest size. A coupling is the size of eQVzz/h, for the isotope's tabulated quadrupole moment Q (Stone, IAEA, INDC(NDS)-0833, 2021)."], "structure": {"origin_choice": 2, "cell": {"a": 11.356}, "sites": [["Ba", "32e", 0.2427, 0.2427, 0.2427], ["N", "16c", 0, 0, 0], ["F", "16d", 0.5, 0.5, 0.5]], "relaxed_in": "r²SCAN", "starting_structure": "a calculated one from the Open Quantum Materials Database"}, "values": {"sites": {"Ba": {"Vzz_1e21_V_per_m2": 5.58, "asymmetry": 0.0, "isotope": "137Ba", "quadrupole_coupling_size_MHz": 31.8, "highest_NQR_line_MHz": 15.9}, "N": {"Vzz_1e21_V_per_m2": -0.25, "asymmetry": 0.0, "Vzz_axis": "along ⟨111⟩", "isotope": "14N", "quadrupole_coupling_size_MHz": 0.121, "highest_NQR_line_MHz": 0.091}, "F": {"Vzz_1e21_V_per_m2": 0.59, "asymmetry": 0.0}}}, "ground_state": {"method": "r²SCAN", "program": "dft", "energy_above_hull_meV_per_atom": 0, "magnetic_order": "none"}, "notes_on_the_results": {"notes": ["Among the atoms of N, Vzz lies along 4 different directions.", "By Löwdin's projections, N's p orbital along the axis of Vzz holds 1.38 electrons, and the two across it 1.39 each on average. These counts move charge from anions to cations, so they compare only between sites with like neighbours, and to about 0.03 electron. In our tests an imbalance of under 0.2 electron followed the gradient poorly.", "The remaining notes are on the crystal's structure and ground state.", "At its size, the gap in r²SCAN is typically 20 to 40% too narrow, by our tests, and can be under half the real one."]}, "run_times": {"this_property": ["r²SCAN single point with electric field gradients (16 atoms, 5×5×5 k-mesh): 9 s on 4 vCPUs (AMD EPYC).", "r²SCAN single point (16 atoms, 5×5×5 k-mesh): 10 s on 4 vCPUs (AMD EPYC).", "Together these used 76 vCPU-seconds."]}}